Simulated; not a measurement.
{"formula": "RbMn3AlO8", "space_group": "Cm", "property": "magnetic ordering temperature, exchange couplings and magnons", "method": {"name": "r²SCAN+U (U = 1.7 eV on Mn) fit to collinear orders' energies, with a classical Monte Carlo", "program": "The DFT code and UppASD 6.0.2", "known_error": "On oxides and fluorides with a U it was mostly too low, and came within a quarter of the measured ordering temperature for 7 of 9 in our first test but only 1 of 11 in a second, where it gave 0.1 to 2 times the measured one, and it was far too high for a ferromagnetic iodide."}, "notes": ["These values belong to the calculated collinear order, which may well not be the real one, and another order would have others.", "The couplings are from the energies of collinear orders, with the relaxed crystal held. 45 runs were made, in cells of up to 39 atoms. The k-meshes have 75 to 240 points.", "The magnons are from linear spin-wave theory without anisotropy.", "The Curie–Weiss temperature is much rougher than an ordering temperature, and can have the wrong sign where couplings compete.", "A coupling's neighbours are the number of such pairs that an atom of its first site has, on average.", "With the same couplings, quantum spins S would have mean-field and Curie–Weiss temperatures (S + 1)/S times as large as these classical ones.", "With a U the couplings and magnons may still be too strong. Classical spins order too low, which can hide that in the temperature.", "An element's sites are numbered as they come in the structure.", "The remaining notes are on the crystal's structure and ground state.", "In our tests on oxides, the gap in r²SCAN with a U missed measured ones by 0.5 eV on average, and was about as often too wide as too narrow.", "r²SCAN+U can choose the wrong magnetic order, or give one to a crystal that really has none."], "values": {"neel_temperature_K": 49, "mean_field_temperature_K": 100, "curie_weiss_temperature_K": 23, "model_keeps_the_order": true, "magnon_bandwidth_meV": 36, "fastest_magnon_speed_km_per_s": 2.2, "slowest_magnon_speed_km_per_s": 0.78, "mean_spins_with_what_they_induce_μB": {"Mn1": 3.0, "Mn2": 3.0, "Mn3": 3.0}, "chief_couplings": [{"pair": "Mn1–Mn1", "distance_Å": 2.89, "neighbours": 2, "spins": "parallel", "J_meV": 9.4}, {"pair": "Mn1–Mn1", "distance_Å": 5.78, "neighbours": 2, "spins": "parallel", "J_meV": -0.9}, {"pair": "Mn2–Mn2", "distance_Å": 2.89, "neighbours": 2, "spins": "parallel", "J_meV": 5.7}, {"pair": "Mn2–Mn2", "distance_Å": 5.78, "neighbours": 2, "spins": "parallel", "J_meV": -0.8}, {"pair": "Mn2–Mn2", "distance_Å": 7.04, "neighbours": 4, "spins": "parallel", "J_meV": 0.04}, {"pair": "Mn3–Mn3", "distance_Å": 2.89, "neighbours": 2, "spins": "parallel", "J_meV": 2.2}, {"pair": "Mn3–Mn3", "distance_Å": 5.78, "neighbours": 2, "spins": "parallel", "J_meV": -1.1}, {"pair": "Mn2–Mn3", "distance_Å": 2.94, "neighbours": 2, "spins": "parallel", "J_meV": 2.2}, {"pair": "Mn2–Mn3", "distance_Å": 4.34, "neighbours": 1, "spins": "parallel", "J_meV": -0.12}, {"pair": "Mn2–Mn3", "distance_Å": 5.04, "neighbours": 2, "spins": "parallel", "J_meV": 1.0}, {"pair": "Mn2–Mn3", "distance_Å": 5.21, "neighbours": 2, "spins": "parallel", "J_meV": -0.44}, {"pair": "Mn1–Mn3", "distance_Å": 3.44, "neighbours": 2, "spins": "opposed", "J_meV": -5.6}, {"pair": "Mn1–Mn3", "distance_Å": 5.34, "neighbours": 2, "spins": "opposed", "J_meV": -0.4}, {"pair": "Mn1–Mn3", "distance_Å": 5.86, "neighbours": 2, "spins": "opposed", "J_meV": 0.24}, {"pair": "Mn1–Mn3", "distance_Å": 6.02, "neighbours": 2, "spins": "parallel", "J_meV": -0.03}, {"pair": "Mn1–Mn2", "distance_Å": 3.46, "neighbours": 2, "spins": "opposed", "J_meV": -1.3}, {"pair": "Mn1–Mn2", "distance_Å": 4.99, "neighbours": 1, "spins": "parallel", "J_meV": 2.0}, {"pair": "Mn1–Mn2", "distance_Å": 5.36, "neighbours": 1, "spins": "opposed", "J_meV": 0.14}, {"pair": "Mn1–Mn2", "distance_Å": 5.77, "neighbours": 2, "spins": "parallel", "J_meV": 0.3}, {"pair": "Mn1–Mn2", "distance_Å": 6.09, "neighbours": 2, "spins": "opposed", "J_meV": 0.25}]}, "structure": {"cell": {"a": 13.772, "b": 2.891, "c": 9.746, "beta": 134.85}, "sites": [["Rb", "2a", 0, 0, 0], ["Mn", "2a", 0.1591, 0, 0.8251], ["Mn", "2a", 0.3379, 0, 0.4829], ["Mn", "2a", 0.6681, 0, 0.5143], ["Al", "2a", 0.8519, 0, 0.1877], ["O", "2a", 0.0449, 0, 0.3766], ["O", "2a", 0.2989, 0, 0.6418], ["O", "2a", 0.336, 0, 0.2933], ["O", "2a", 0.346, 0, 0.0506], ["O", "2a", 0.6555, 0, 0.9484], ["O", "2a", 0.6695, 0, 0.7083], ["O", "2a", 0.7058, 0, 0.3582], ["O", "2a", 0.9602, 0, 0.6208]], "relaxed_in": "r²SCAN+U (U = 1.7 eV on Mn)", "starting_structure": "a guess, made by putting other elements into another crystal's structure, and relaxing or resizing it with learned potentials"}, "ground_state": {"method": "r²SCAN+U", "program": "dft", "energy_above_hull_meV_per_atom": 0, "magnetic_order": "antiferromagnetic"}, "notes_on_the_results": {"notes": ["They are fitted to E = −Σ J e·e over pairs of unit vectors, so a positive J favours parallel spins. There are 32 couplings, out to 7.2 Å, which take in those of longer bonds. Of the couplings, 12 are too small to tell from none, and taken as none. The fit misses the energies by 0.04 meV per spin, where those energies span 20 meV per spin.", "All of one atom's couplings add up to: Mn1 +33.0, Mn2 +19.9, Mn3 +19.1 meV. In such a sum each counts as positive where it favours this order. In the model, parallel spins lie 9.0 meV per spin above this order, with the structure held.", "In the model this order is stable against every small turn, so no spiral, canting or other order lies lower."]}, "run_times": {"this_property": ["r²SCAN+U single point, 45 runs (spin-polarised): from 73 s (26 atoms, 144 k-points) to 16 min (39 atoms, 80 k-points) on 4 vCPUs (Intel Xeon), summing to 3.2 h.", "UppASD, classical Heisenberg Monte Carlo temperature scan with the model's ground state and spin waves (6 spins and 62 couplings per cell, supercells of some thousands of spins): 46 s on 16 vCPUs (AMD EPYC).", "Together these used 13 vCPU-hours."]}}